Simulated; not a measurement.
{"material": "amorphous Sm₀.₉Si₀.₁O₁.₅₅ on 4H-SiC", "family": "amorphous insulators on GaN and silicon carbide", "design": {"channel": "4H-SiC", "host": "Sm", "guest": "Si", "share": 0.1, "nitrogen": 0}, "what": "one periodic stack of amorphous Sm₀.₉Si₀.₁O₁.₅₅ and 4H-SiC(0001), with two interfaces", "formula": "Sm32C120H24O68Si124", "method": "Quenched from the melt with the learned potential PET-MAD, and partly relaxed in r²SCAN (our DFT code) with the channel's inner planes held. The barriers use this stack's line-up, HSE06 edges for the channel, and dielectric-dependent PBE0 edges for the vibrating glass. The channel is two mirrored halves, whose backs are capped with hydrogen and face each other across a gap.", "check_against_measurements": {"summary": "Barriers for holes were compared with 18 photoemission values from three groups, mostly of simple oxides on GaN. A change of insulator within one group's values was 0.63 eV off, against 1.03 eV for predicting no change, but among the metal oxides alone it was hardly better than predicting no change. Barriers for electrons failed the same check (1.6 eV off, no better than no change), and oxynitrides, the interface's own dipole and the other properties are unchecked.", "properties": {"barrier for holes": {"bar": "missed, with an error in a change of 0.63 eV, where 0.5 was allowed and predicting no change gives 1.03", "least_change_taken_as_resolved": "0.65 eV"}}, "failed": {"barrier for electrons": "an error in a change of 1.63 eV, against a bar of 0.50 and 1.60 for predicting no change"}}, "caveats": ["The learned potential treated Sm as Y. DFT has Sm with its 4f shell in the core, so the edges leave out any 4f levels.", "The hybrid's gaps of these glasses can miss those of real films by about 2 eV either way. Silica's is 9.9 eV against a measured 8.9 (Afanas'ev and Stesmans, 2000), and MgO's barriers on GaN are 2.3 eV for holes and 0.1 for electrons, against a measured 1.2 and 2.8 (Supardan and colleagues, 2019)."], "caution": "Some of these results are doubtful; see the notes after them.", "quench_ps": 13.8, "barriers_ev": {"electrons": 0.501, "holes": 1.859}, "r2scan_gap_at_one_k_point_ev": 2.304, "largest_force_left_ev_angstrom": 0.39, "structure_from_learned_potential": {"lattice_angstrom": [[9.228, 5.328, 0.0], [-9.228, 5.328, 0.0], [0.0, 0.0, 45.015]], "sites_fractional": [["Si", 0.9924, 0.501, 0.6096], ["Si", 0.1673, 0.8352, 0.611], ["Si", 0.0027, 0.0031, 0.6093], ["Si", 0.1648, 0.3374, 0.6085], ["Si", 0.3319, 0.6638, 0.6092], ["Si", 0.332, 0.1674, 0.6075], ["Si", 0.4974, 0.4979, 0.6095], ["Si", 0.6615, 0.8282, 0.6116], ["Si", 0.4972, 0.9952, 0.6102], ["Si", 0.6633, 0.3344, 0.6088], ["Si", 0.8326, 0.6708, 0.6106], ["Si", 0.8316, 0.1669, 0.601], ["C", 0.164, 0.6655, 0.5959], ["C", 0.3332, 0.9994, 0.5952], ["C", 0.165, 0.169, 0.5945], ["C", 0.3323, 0.4997, 0.5944], ["C", 0.4994, 0.8317, 0.5957], ["C", 0.4989, 0.3331, 0.5943], ["C", 0.6657, 0.6672, 0.5957], ["C", 0.8306, 0.9976, 0.5963], ["C", 0.6636, 0.166, 0.5953], ["C", 0.8287, 0.5019, 0.5953], ["C", 0.0002, 0.8351, 0.5959], ["C", 0.9968, 0.3358, 0.5945], ["Si", 0.1662, 0.6669, 0.5536], ["Si", 0.3328, 0.999, 0.5533], ["Si", 0.1667, 0.167, 0.5528], ["Si", 0.3336, 0.5001, 0.5529], ["Si", 0.4995, 0.8324, 0.5535], ["Si", 0.5, 0.3339, 0.5528], ["Si", 0.6663, 0.6666, 0.5536], ["Si", 0.8325, 0.9984, 0.5527], ["Si", 0.6654, 0.1665, 0.5523], ["Si", 0.8324, 0.5012, 0.5532], ["Si", 0.0004, 0.8334, 0.5536], ["Si", 0.0002, 0.3347, 0.5521], ["C", 0.1667, 0.5, 0.539], ["C", 0.3333, 0.8333, 0.539], ["C", 0.1667, 1.0, 0.539], ["C", 0.3333, 0.3333, 0.539], ["C", 0.5, 0.6667, 0.539], ["C", 0.5, 0.1667, 0.539], ["C", 0.6667, 0.5, 0.539], ["C", 0.8333, 0.8333, 0.539], ["C", 0.6667, 1.0, 0.539], ["C", 0.8333, 0.3333, 0.539], ["C", 0.0, 0.6667, 0.539], ["C", 0.0, 0.1667, 0.539], ["Si", 0.1667, 0.5, 0.4969], ["Si", 0.3333, 0.8333, 0.4969], ["Si", 0.1667, 1.0, 0.4969], ["Si", 0.3333, 0.3333, 0.4969], ["Si", 0.5, 0.6667, 0.4969], ["Si", 0.5, 0.1667, 0.4969], ["Si", 0.6667, 0.5, 0.4969], ["Si", 0.8333, 0.8333, 0.4969], ["Si", 0.6667, 1.0, 0.4969], ["Si", 0.8333, 0.3333, 0.4969], ["Si", 0.0, 0.6667, 0.4969], ["Si", 0.0, 0.1667, 0.4969], ["C", 0.1667, 0.6667, 0.4829], ["C", 0.3333, 0.0, 0.4829], ["C", 0.1667, 0.1667, 0.4829], ["C", 0.3333, 0.5, 0.4829], ["C", 0.5, 0.8333, 0.4829], ["C", 0.5, 0.3333, 0.4829], ["C", 0.6667, 0.6667, 0.4829], ["C", 0.8333, 0.0, 0.4829], ["C", 0.6667, 0.1667, 0.4829], ["C", 0.8333, 0.5, 0.4829], ["C", 0.0, 0.8333, 0.4829], ["C", 0.0, 0.3333, 0.4829], ["Si", 0.1667, 0.6667, 0.441], ["Si", 0.3333, 0.0, 0.441], ["Si", 0.1667, 0.1667, 0.441], ["Si", 0.3333, 0.5, 0.441], ["Si", 0.5, 0.8333, 0.441], ["Si", 0.5, 0.3333, 0.441], ["Si", 0.6667, 0.6667, 0.441], ["Si", 0.8333, 0.0, 0.441], ["Si", 0.6667, 0.1667, 0.441], ["Si", 0.8333, 0.5, 0.441], ["Si", 0.0, 0.8333, 0.441], ["Si", 0.0, 0.3333, 0.441], ["C", 1.0, 0.5, 0.4271], ["C", 0.1667, 0.8333, 0.4271], ["C", 0.0, 0.0, 0.4271], ["C", 0.1667, 0.3333, 0.4271], ["C", 0.3333, 0.6667, 0.4271], ["C", 0.3333, 0.1667, 0.4271], ["C", 0.5, 0.5, 0.4271], ["C", 0.6667, 0.8333, 0.4271], ["C", 0.5, 1.0, 0.4271], ["C", 0.6667, 0.3333, 0.4271], ["C", 0.8333, 0.6667, 0.4271], ["C", 0.8333, 0.1667, 0.4271], ["Si", 1.0, 0.5, 0.385], ["Si", 0.1667, 0.8333, 0.385], ["Si", 0.0, 0.0, 0.385], ["Si", 0.1667, 0.3333, 0.385], ["Si", 0.3333, 0.6667, 0.385], ["Si", 0.3333, 0.1667, 0.385], ["Si", 0.5, 0.5, 0.385], ["Si", 0.6667, 0.8333, 0.385], ["Si", 0.5, 1.0, 0.385], ["Si", 0.6667, 0.3333, 0.385], ["Si", 0.8333, 0.6667, 0.385], ["Si", 0.8333, 0.1667, 0.385], ["C", 0.1667, 0.6667, 0.371], ["C", 0.3333, 0.0, 0.371], ["C", 0.1667, 0.1667, 0.371], ["C", 0.3333, 0.5, 0.371], ["C", 0.5, 0.8333, 0.371], ["C", 0.5, 0.3333, 0.371], ["C", 0.6667, 0.6667, 0.371], ["C", 0.8333, 0.0, 0.371], ["C", 0.6667, 0.1667, 0.371], ["C", 0.8333, 0.5, 0.371], ["C", 0.0, 0.8333, 0.371], ["C", 0.0, 0.3333, 0.371], ["H", 0.1667, 0.6667, 0.3473], ["H", 0.3333, 0.0, 0.3473], ["H", 0.1667, 0.1667, 0.3473], ["H", 0.3333, 0.5, 0.3473], ["H", 0.5, 0.8333, 0.3473], ["H", 0.5, 0.3333, 0.3473], ["H", 0.6667, 0.6667, 0.3473], ["H", 0.8333, 0.0, 0.3473], ["H", 0.6667, 0.1667, 0.3473], ["H", 0.8333, 0.5, 0.3473], ["H", 0.0, 0.8333, 0.3473], ["H", 0.0, 0.3333, 0.3473], ["Si", 0.0072, 0.5086, 0.9998], ["Si", 0.1701, 0.8384, 0.003], ["Si", 0.0021, 0.001, 0.9999], ["Si", 0.1715, 0.3398, 0.9989], ["Si", 0.3393, 0.6703, 0.9997], ["Si", 0.3414, 0.1778, 0.9984], ["Si", 0.5027, 0.4999, 0.0019], ["Si", 0.6688, 0.8362, 0.9995], ["Si", 0.5036, 0.0063, 0.998], ["Si", 0.6686, 0.3426, 0.9994], ["Si", 0.8362, 0.6698, 0.0014], ["Si", 0.8378, 0.1714, 0.999], ["C", 0.1734, 0.6727, 0.0145], ["C", 0.3382, 0.0074, 0.0128], ["C", 0.1694, 0.1693, 0.0122], ["C", 0.337, 0.5039, 0.0143], ["C", 0.5039, 0.8398, 0.0132], ["C", 0.5028, 0.3357, 0.0156], ["C", 0.6692, 0.6701, 0.0141], ["C", 0.8364, 0.0031, 0.0132], ["C", 0.6697, 0.1722, 0.0121], ["C", 0.8373, 0.5041, 0.0139], ["C", 0.0021, 0.837, 0.0154], ["C", 0.003, 0.338, 0.0135], ["Si", 0.1679, 0.6672, 0.0562], ["Si", 0.3349, 0.002, 0.0556], ["Si", 0.1672, 0.1671, 0.0552], ["Si", 0.3335, 0.5005, 0.056], ["Si", 0.5006, 0.8347, 0.0555], ["Si", 0.5002, 0.3332, 0.0565], ["Si", 0.667, 0.6673, 0.0561], ["Si", 0.834, 0.0006, 0.0556], ["Si", 0.6671, 0.1676, 0.0551], ["Si", 0.8337, 0.5002, 0.0559], ["Si", 0.0, 0.834, 0.0568], ["Si", 0.0003, 0.334, 0.0554], ["C", 0.1667, 0.5, 0.0698], ["C", 0.3333, 0.8333, 0.0698], ["C", 0.1667, 1.0, 0.0698], ["C", 0.3333, 0.3333, 0.0698], ["C", 0.5, 0.6667, 0.0698], ["C", 0.5, 0.1667, 0.0698], ["C", 0.6667, 0.5, 0.0698], ["C", 0.8333, 0.8333, 0.0698], ["C", 0.6667, 1.0, 0.0698], ["C", 0.8333, 0.3333, 0.0698], ["C", 0.0, 0.6667, 0.0698], ["C", 0.0, 0.1667, 0.0698], ["Si", 0.1667, 0.5, 0.1119], ["Si", 0.3333, 0.8333, 0.1119], ["Si", 0.1667, 1.0, 0.1119], ["Si", 0.3333, 0.3333, 0.1119], ["Si", 0.5, 0.6667, 0.1119], ["Si", 0.5, 0.1667, 0.1119], ["Si", 0.6667, 0.5, 0.1119], ["Si", 0.8333, 0.8333, 0.1119], ["Si", 0.6667, 1.0, 0.1119], ["Si", 0.8333, 0.3333, 0.1119], ["Si", 0.0, 0.6667, 0.1119], ["Si", 0.0, 0.1667, 0.1119], ["C", 0.1667, 0.6667, 0.1259], ["C", 0.3333, 0.0, 0.1259], ["C", 0.1667, 0.1667, 0.1259], ["C", 0.3333, 0.5, 0.1259], ["C", 0.5, 0.8333, 0.1259], ["C", 0.5, 0.3333, 0.1259], ["C", 0.6667, 0.6667, 0.1259], ["C", 0.8333, 0.0, 0.1259], ["C", 0.6667, 0.1667, 0.1259], ["C", 0.8333, 0.5, 0.1259], ["C", 0.0, 0.8333, 0.1259], ["C", 0.0, 0.3333, 0.1259], ["Si", 0.1667, 0.6667, 0.1678], ["Si", 0.3333, 0.0, 0.1678], ["Si", 0.1667, 0.1667, 0.1678], ["Si", 0.3333, 0.5, 0.1678], ["Si", 0.5, 0.8333, 0.1678], ["Si", 0.5, 0.3333, 0.1678], ["Si", 0.6667, 0.6667, 0.1678], ["Si", 0.8333, 0.0, 0.1678], ["Si", 0.6667, 0.1667, 0.1678], ["Si", 0.8333, 0.5, 0.1678], ["Si", 0.0, 0.8333, 0.1678], ["Si", 0.0, 0.3333, 0.1678], ["C", 1.0, 0.5, 0.1817], ["C", 0.1667, 0.8333, 0.1817], ["C", 0.0, 0.0, 0.1817], ["C", 0.1667, 0.3333, 0.1817], ["C", 0.3333, 0.6667, 0.1817], ["C", 0.3333, 0.1667, 0.1817], ["C", 0.5, 0.5, 0.1817], ["C", 0.6667, 0.8333, 0.1817], ["C", 0.5, 1.0, 0.1817], ["C", 0.6667, 0.3333, 0.1817], ["C", 0.8333, 0.6667, 0.1817], ["C", 0.8333, 0.1667, 0.1817], ["Si", 1.0, 0.5, 0.2237], ["Si", 0.1667, 0.8333, 0.2237], ["Si", 0.0, 0.0, 0.2237], ["Si", 0.1667, 0.3333, 0.2237], ["Si", 0.3333, 0.6667, 0.2237], ["Si", 0.3333, 0.1667, 0.2237], ["Si", 0.5, 0.5, 0.2237], ["Si", 0.6667, 0.8333, 0.2237], ["Si", 0.5, 1.0, 0.2237], ["Si", 0.6667, 0.3333, 0.2237], ["Si", 0.8333, 0.6667, 0.2237], ["Si", 0.8333, 0.1667, 0.2237], ["C", 0.1667, 0.6667, 0.2377], ["C", 0.3333, 0.0, 0.2377], ["C", 0.1667, 0.1667, 0.2377], ["C", 0.3333, 0.5, 0.2377], ["C", 0.5, 0.8333, 0.2377], ["C", 0.5, 0.3333, 0.2377], ["C", 0.6667, 0.6667, 0.2377], ["C", 0.8333, 0.0, 0.2377], ["C", 0.6667, 0.1667, 0.2377], ["C", 0.8333, 0.5, 0.2377], ["C", 0.0, 0.8333, 0.2377], ["C", 0.0, 0.3333, 0.2377], ["H", 0.1667, 0.6667, 0.2615], ["H", 0.3333, 0.0, 0.2615], ["H", 0.1667, 0.1667, 0.2615], ["H", 0.3333, 0.5, 0.2615], ["H", 0.5, 0.8333, 0.2615], ["H", 0.5, 0.3333, 0.2615], ["H", 0.6667, 0.6667, 0.2615], ["H", 0.8333, 0.0, 0.2615], ["H", 0.6667, 0.1667, 0.2615], ["H", 0.8333, 0.5, 0.2615], ["H", 0.0, 0.8333, 0.2615], ["H", 0.0, 0.3333, 0.2615], ["O", 0.947, 0.3056, 0.7532], ["O", 0.3488, 0.6742, 0.9634], ["O", 0.2549, 0.0125, 0.8125], ["Sm", 0.2091, 0.4556, 0.7377], ["O", 0.4395, 0.6006, 0.7533], ["O", 0.8363, 0.68, 0.6475], ["O", 0.9358, 0.7961, 0.7193], ["O", 0.1765, 0.3476, 0.9634], ["O", 0.6751, 0.8593, 0.7175], ["O", 0.7259, 0.786, 0.9024], ["Sm", 0.7866, 0.5633, 0.8111], ["Sm", 0.4745, 0.625, 0.6789], ["O", 0.9691, 0.336, 0.8521], ["O", 0.0645, 0.976, 0.862], ["Sm", 0.5109, 0.8814, 0.8717], ["O", 0.9813, 0.752, 0.7887], ["Si", 0.6838, 0.8284, 0.8235], ["Sm", 0.7142, 0.7098, 0.746], ["O", 0.5059, 0.0008, 0.6459], ["O", 0.7625, 0.5289, 0.7601], ["O", 0.1702, 0.5469, 0.788], ["O", 0.0039, 0.0788, 0.705], ["Sm", 0.2982, 0.0267, 0.8641], ["O", 0.3679, 0.2063, 0.9623], ["Sm", 0.4793, 0.149, 0.6724], ["Sm", 0.1515, 0.5731, 0.8621], ["O", 0.7721, 0.3232, 0.8083], ["O", 0.4975, 0.0105, 0.9611], ["O", 0.6336, 0.5738, 0.7045], ["Sm", 0.8152, 0.9941, 0.9279], ["O", 0.025, 0.5276, 0.9642], ["O", 0.2748, 0.4674, 0.8463], ["Sm", 0.4048, 0.606, 0.8024], ["O", 0.8429, 0.1667, 0.9626], ["O", 0.996, 0.6351, 0.8407], ["Sm", 0.4903, 0.4766, 0.8635], ["O", 0.5419, 0.7196, 0.8437], ["O", 0.2973, 0.8128, 0.8503], ["Sm", 0.9963, 0.3301, 0.803], ["O", 0.7073, 0.9883, 0.8297], ["Si", 0.0025, 0.8239, 0.951], ["O", 0.6522, 0.775, 0.7893], ["Sm", 0.8498, 0.8627, 0.6782], ["O", 0.3361, 0.2469, 0.8567], ["Sm", 0.0182, 0.3515, 0.9362], ["O", 0.0762, 0.5345, 0.9059], ["Sm", 0.0133, 0.9568, 0.8108], ["O", 0.2212, 0.8542, 0.7498], ["O", 0.4199, 0.8323, 0.7918], ["Sm", 0.8476, 0.0726, 0.7385], ["O", 0.5348, 0.2209, 0.9195], ["O", 0.521, 0.4753, 0.8132], ["Si", 0.5143, 0.0626, 0.9262], ["O", 0.8567, 0.6884, 0.9649], ["O", 0.5055, 0.2271, 0.7738], ["Sm", 0.521, 0.649, 0.9325], ["O", 0.0036, 0.0115, 0.6456], ["O", 0.1725, 0.8342, 0.6471], ["O", 0.7149, 0.4972, 0.8607], ["O", 0.6424, 0.0629, 0.7565], ["Sm", 0.2245, 0.7226, 0.931], ["Sm", 0.8895, 0.7467, 0.8769], ["Sm", 0.4561, 0.8273, 0.7436], ["O", 0.0897, 0.1908, 0.8148], ["O", 0.4998, 0.4352, 0.9145], ["O", 0.9938, 0.9696, 0.9621], ["O", 0.9735, 0.5381, 0.7051], ["O", 0.5402, 0.1089, 0.8509], ["Sm", 0.0046, 0.6668, 0.7435], ["O", 0.3062, 0.6696, 0.7097], ["Si", 0.5114, 0.3386, 0.9431], ["Sm", 0.3476, 0.254, 0.8019], ["O", 0.1502, 0.3433, 0.6438], ["O", 0.6646, 0.8212, 0.6481], ["Sm", 0.5527, 0.0675, 0.8021], ["O", 0.6557, 0.3246, 0.6453], ["Sm", 0.1591, 0.6555, 0.6719], ["O", 0.9463, 0.986, 0.7657], ["O", 0.4939, 0.4939, 0.6452], ["Sm", 0.1359, 0.0144, 0.7367], ["Sm", 0.7503, 0.3082, 0.8587], ["O", 0.3874, 0.6929, 0.9014], ["O", 0.335, 0.6594, 0.6455], ["Sm", 0.111, 0.2237, 0.8632], ["Sm", 0.7808, 0.4949, 0.6786], ["O", 0.6678, 0.8332, 0.9632], ["O", 0.5068, 0.4867, 0.9659], ["O", 0.642, 0.0415, 0.9101], ["O", 0.9748, 0.4975, 0.6455], ["O", 0.3118, 0.4081, 0.7014], ["O", 0.6269, 0.2998, 0.7082], ["O", 0.3155, 0.1449, 0.7055], ["O", 0.3298, 0.1706, 0.6437], ["Sm", 0.7206, 0.3037, 0.752], ["Sm", 0.457, 0.3559, 0.7284], ["O", 0.1524, 0.8395, 0.966], ["O", 0.8095, 0.7905, 0.8334], ["O", 0.2616, 0.2802, 0.7587], ["O", 0.9893, 0.1778, 0.9053], ["Sm", 0.1938, 0.7795, 0.8039], ["Sm", 0.1827, 0.2075, 0.6728], ["O", 0.3671, 0.9469, 0.9078], ["O", 0.6561, 0.362, 0.9637], ["O", 0.0269, 0.8024, 0.917]]}, "structure_after_r2scan": {"lattice_angstrom": [[9.228, 5.328, 0.0], [-9.228, 5.328, 0.0], [0.0, 0.0, 45.015]], "sites_fractional": [["Si", 0.9896, 0.4956, 0.6086], ["Si", 0.1672, 0.8357, 0.6103], ["Si", 0.0011, 0.0009, 0.6082], ["Si", 0.1644, 0.3368, 0.6082], ["Si", 0.3324, 0.6624, 0.6086], ["Si", 0.3327, 0.1655, 0.6069], ["Si", 0.4969, 0.4957, 0.6092], ["Si", 0.6612, 0.8254, 0.6102], ["Si", 0.4987, 0.9914, 0.609], ["Si", 0.6609, 0.3294, 0.6083], ["Si", 0.8316, 0.6661, 0.6092], ["Si", 0.8311, 0.1646, 0.6007], ["C", 0.1629, 0.6639, 0.5961], ["C", 0.334, 0.9979, 0.5947], ["C", 0.1653, 0.1679, 0.5945], ["C", 0.3321, 0.4983, 0.5941], ["C", 0.4987, 0.8283, 0.5945], ["C", 0.4982, 0.3313, 0.5939], ["C", 0.6651, 0.664, 0.595], ["C", 0.8298, 0.9959, 0.5953], ["C", 0.6635, 0.1632, 0.5944], ["C", 0.8271, 0.4976, 0.5945], ["C", 0.9996, 0.8332, 0.5952], ["C", 0.9963, 0.3329, 0.5938], ["Si", 0.1659, 0.6665, 0.5536], ["Si", 0.3331, 0.9988, 0.5531], ["Si", 0.167, 0.1671, 0.5528], ["Si", 0.3337, 0.4998, 0.5529], ["Si", 0.4994, 0.8316, 0.553], ["Si", 0.5, 0.3338, 0.5527], ["Si", 0.6658, 0.6658, 0.5533], ["Si", 0.8323, 0.9983, 0.5523], ["Si", 0.6655, 0.1661, 0.552], ["Si", 0.8318, 0.5001, 0.5529], ["Si", 0.0005, 0.8332, 0.5533], ["Si", 1.0, 0.334, 0.5518], ["C", 0.1667, 0.5, 0.539], ["C", 0.3333, 0.8333, 0.539], ["C", 0.1667, 1.0, 0.539], ["C", 0.3333, 0.3333, 0.539], ["C", 0.5, 0.6667, 0.539], ["C", 0.5, 0.1667, 0.539], ["C", 0.6667, 0.5, 0.539], ["C", 0.8333, 0.8333, 0.539], ["C", 0.6667, 1.0, 0.539], ["C", 0.8333, 0.3333, 0.539], ["C", 0.0, 0.6667, 0.539], ["C", 0.0, 0.1667, 0.539], ["Si", 0.1667, 0.5, 0.4969], ["Si", 0.3333, 0.8333, 0.4969], ["Si", 0.1667, 1.0, 0.4969], ["Si", 0.3333, 0.3333, 0.4969], ["Si", 0.5, 0.6667, 0.4969], ["Si", 0.5, 0.1667, 0.4969], ["Si", 0.6667, 0.5, 0.4969], ["Si", 0.8333, 0.8333, 0.4969], ["Si", 0.6667, 1.0, 0.4969], ["Si", 0.8333, 0.3333, 0.4969], ["Si", 0.0, 0.6667, 0.4969], ["Si", 0.0, 0.1667, 0.4969], ["C", 0.1667, 0.6667, 0.4829], ["C", 0.3333, 0.0, 0.4829], ["C", 0.1667, 0.1667, 0.4829], ["C", 0.3333, 0.5, 0.4829], ["C", 0.5, 0.8333, 0.4829], ["C", 0.5, 0.3333, 0.4829], ["C", 0.6667, 0.6667, 0.4829], ["C", 0.8333, 0.0, 0.4829], ["C", 0.6667, 0.1667, 0.4829], ["C", 0.8333, 0.5, 0.4829], ["C", 0.0, 0.8333, 0.4829], ["C", 0.0, 0.3333, 0.4829], ["Si", 0.1667, 0.6667, 0.441], ["Si", 0.3333, 0.0, 0.441], ["Si", 0.1667, 0.1667, 0.441], ["Si", 0.3333, 0.5, 0.441], ["Si", 0.5, 0.8333, 0.441], ["Si", 0.5, 0.3333, 0.441], ["Si", 0.6667, 0.6667, 0.441], ["Si", 0.8333, 0.0, 0.441], ["Si", 0.6667, 0.1667, 0.441], ["Si", 0.8333, 0.5, 0.441], ["Si", 0.0, 0.8333, 0.441], ["Si", 0.0, 0.3333, 0.441], ["C", 1.0, 0.5, 0.4271], ["C", 0.1667, 0.8333, 0.4271], ["C", 0.0, 0.0, 0.4271], ["C", 0.1667, 0.3333, 0.4271], ["C", 0.3333, 0.6667, 0.4271], ["C", 0.3333, 0.1667, 0.4271], ["C", 0.5, 0.5, 0.4271], ["C", 0.6667, 0.8333, 0.4271], ["C", 0.5, 1.0, 0.4271], ["C", 0.6667, 0.3333, 0.4271], ["C", 0.8333, 0.6667, 0.4271], ["C", 0.8333, 0.1667, 0.4271], ["Si", 1.0, 0.5, 0.385], ["Si", 0.1667, 0.8333, 0.385], ["Si", 0.0, 0.0, 0.385], ["Si", 0.1667, 0.3333, 0.385], ["Si", 0.3333, 0.6667, 0.385], ["Si", 0.3333, 0.1667, 0.385], ["Si", 0.5, 0.5, 0.385], ["Si", 0.6667, 0.8333, 0.385], ["Si", 0.5, 1.0, 0.385], ["Si", 0.6667, 0.3333, 0.385], ["Si", 0.8333, 0.6667, 0.385], ["Si", 0.8333, 0.1667, 0.385], ["C", 0.1667, 0.6667, 0.371], ["C", 0.3333, 0.0, 0.371], ["C", 0.1667, 0.1667, 0.371], ["C", 0.3333, 0.5, 0.371], ["C", 0.5, 0.8333, 0.371], ["C", 0.5, 0.3333, 0.371], ["C", 0.6667, 0.6667, 0.371], ["C", 0.8333, 0.0, 0.371], ["C", 0.6667, 0.1667, 0.371], ["C", 0.8333, 0.5, 0.371], ["C", 0.0, 0.8333, 0.371], ["C", 0.0, 0.3333, 0.371], ["H", 0.1667, 0.6667, 0.3473], ["H", 0.3333, 0.0, 0.3473], ["H", 0.1667, 0.1667, 0.3473], ["H", 0.3333, 0.5, 0.3473], ["H", 0.5, 0.8333, 0.3473], ["H", 0.5, 0.3333, 0.3473], ["H", 0.6667, 0.6667, 0.3473], ["H", 0.8333, 0.0, 0.3473], ["H", 0.6667, 0.1667, 0.3473], ["H", 0.8333, 0.5, 0.3473], ["H", 0.0, 0.8333, 0.3473], ["H", 0.0, 0.3333, 0.3473], ["Si", 0.0033, 0.5057, 0.0001], ["Si", 0.1679, 0.8367, 0.0036], ["Si", 0.9996, 0.9999, 0.0009], ["Si", 0.1711, 0.3393, 0.9986], ["Si", 0.3346, 0.6707, 0.0007], ["Si", 0.3378, 0.1728, 0.9996], ["Si", 0.5024, 0.4957, 0.003], ["Si", 0.6631, 0.8297, 0.0008], ["Si", 0.5028, 0.0034, 0.9993], ["Si", 0.666, 0.3368, 0.9999], ["Si", 0.8338, 0.6678, 0.0017], ["Si", 0.8342, 0.1672, 0.9997], ["C", 0.1686, 0.67, 0.015], ["C", 0.3365, 0.0042, 0.0134], ["C", 0.1675, 0.1684, 0.0125], ["C", 0.3364, 0.5033, 0.0141], ["C", 0.5009, 0.8373, 0.0142], ["C", 0.5009, 0.3312, 0.0162], ["C", 0.6676, 0.6665, 0.015], ["C", 0.8328, 0.9993, 0.0135], ["C", 0.6684, 0.1696, 0.013], ["C", 0.834, 0.5012, 0.0138], ["C", 0.0002, 0.8355, 0.0157], ["C", 0.0016, 0.3357, 0.0133], ["Si", 0.167, 0.6668, 0.0565], ["Si", 0.3347, 0.0013, 0.0559], ["Si", 0.1668, 0.1671, 0.0554], ["Si", 0.3334, 0.5005, 0.0559], ["Si", 0.5001, 0.8342, 0.0559], ["Si", 0.5, 0.3323, 0.0568], ["Si", 0.6669, 0.6666, 0.0565], ["Si", 0.8333, 0.9999, 0.0558], ["Si", 0.6669, 0.1672, 0.0555], ["Si", 0.833, 0.4997, 0.0559], ["Si", 0.9996, 0.8337, 0.0569], ["Si", 0.0002, 0.3337, 0.0554], ["C", 0.1667, 0.5, 0.0698], ["C", 0.3333, 0.8333, 0.0698], ["C", 0.1667, 1.0, 0.0698], ["C", 0.3333, 0.3333, 0.0698], ["C", 0.5, 0.6667, 0.0698], ["C", 0.5, 0.1667, 0.0698], ["C", 0.6667, 0.5, 0.0698], ["C", 0.8333, 0.8333, 0.0698], ["C", 0.6667, 1.0, 0.0698], ["C", 0.8333, 0.3333, 0.0698], ["C", 0.0, 0.6667, 0.0698], ["C", 0.0, 0.1667, 0.0698], ["Si", 0.1667, 0.5, 0.1119], ["Si", 0.3333, 0.8333, 0.1119], ["Si", 0.1667, 1.0, 0.1119], ["Si", 0.3333, 0.3333, 0.1119], ["Si", 0.5, 0.6667, 0.1119], ["Si", 0.5, 0.1667, 0.1119], ["Si", 0.6667, 0.5, 0.1119], ["Si", 0.8333, 0.8333, 0.1119], ["Si", 0.6667, 1.0, 0.1119], ["Si", 0.8333, 0.3333, 0.1119], ["Si", 0.0, 0.6667, 0.1119], ["Si", 0.0, 0.1667, 0.1119], ["C", 0.1667, 0.6667, 0.1259], ["C", 0.3333, 0.0, 0.1259], ["C", 0.1667, 0.1667, 0.1259], ["C", 0.3333, 0.5, 0.1259], ["C", 0.5, 0.8333, 0.1259], ["C", 0.5, 0.3333, 0.1259], ["C", 0.6667, 0.6667, 0.1259], ["C", 0.8333, 0.0, 0.1259], ["C", 0.6667, 0.1667, 0.1259], ["C", 0.8333, 0.5, 0.1259], ["C", 0.0, 0.8333, 0.1259], ["C", 0.0, 0.3333, 0.1259], ["Si", 0.1667, 0.6667, 0.1678], ["Si", 0.3333, 0.0, 0.1678], ["Si", 0.1667, 0.1667, 0.1678], ["Si", 0.3333, 0.5, 0.1678], ["Si", 0.5, 0.8333, 0.1678], ["Si", 0.5, 0.3333, 0.1678], ["Si", 0.6667, 0.6667, 0.1678], ["Si", 0.8333, 0.0, 0.1678], ["Si", 0.6667, 0.1667, 0.1678], ["Si", 0.8333, 0.5, 0.1678], ["Si", 0.0, 0.8333, 0.1678], ["Si", 0.0, 0.3333, 0.1678], ["C", 1.0, 0.5, 0.1817], ["C", 0.1667, 0.8333, 0.1817], ["C", 0.0, 0.0, 0.1817], ["C", 0.1667, 0.3333, 0.1817], ["C", 0.3333, 0.6667, 0.1817], ["C", 0.3333, 0.1667, 0.1817], ["C", 0.5, 0.5, 0.1817], ["C", 0.6667, 0.8333, 0.1817], ["C", 0.5, 1.0, 0.1817], ["C", 0.6667, 0.3333, 0.1817], ["C", 0.8333, 0.6667, 0.1817], ["C", 0.8333, 0.1667, 0.1817], ["Si", 1.0, 0.5, 0.2237], ["Si", 0.1667, 0.8333, 0.2237], ["Si", 0.0, 0.0, 0.2237], ["Si", 0.1667, 0.3333, 0.2237], ["Si", 0.3333, 0.6667, 0.2237], ["Si", 0.3333, 0.1667, 0.2237], ["Si", 0.5, 0.5, 0.2237], ["Si", 0.6667, 0.8333, 0.2237], ["Si", 0.5, 1.0, 0.2237], ["Si", 0.6667, 0.3333, 0.2237], ["Si", 0.8333, 0.6667, 0.2237], ["Si", 0.8333, 0.1667, 0.2237], ["C", 0.1667, 0.6667, 0.2377], ["C", 0.3333, 0.0, 0.2377], ["C", 0.1667, 0.1667, 0.2377], ["C", 0.3333, 0.5, 0.2377], ["C", 0.5, 0.8333, 0.2377], ["C", 0.5, 0.3333, 0.2377], ["C", 0.6667, 0.6667, 0.2377], ["C", 0.8333, 0.0, 0.2377], ["C", 0.6667, 0.1667, 0.2377], ["C", 0.8333, 0.5, 0.2377], ["C", 0.0, 0.8333, 0.2377], ["C", 0.0, 0.3333, 0.2377], ["H", 0.1667, 0.6667, 0.2615], ["H", 0.3333, 0.0, 0.2615], ["H", 0.1667, 0.1667, 0.2615], ["H", 0.3333, 0.5, 0.2615], ["H", 0.5, 0.8333, 0.2615], ["H", 0.5, 0.3333, 0.2615], ["H", 0.6667, 0.6667, 0.2615], ["H", 0.8333, 0.0, 0.2615], ["H", 0.6667, 0.1667, 0.2615], ["H", 0.8333, 0.5, 0.2615], ["H", 0.0, 0.8333, 0.2615], ["H", 0.0, 0.3333, 0.2615], ["O", 0.9385, 0.2795, 0.7529], ["O", 0.3325, 0.6783, 0.9646], ["O", 0.2554, 0.9913, 0.8139], ["Sm", 0.1737, 0.4342, 0.733], ["O", 0.4716, 0.6112, 0.7495], ["O", 0.8376, 0.669, 0.6456], ["O", 0.9588, 0.7672, 0.7147], ["O", 0.1787, 0.3527, 0.9628], ["O", 0.6739, 0.8455, 0.7131], ["O", 0.6323, 0.7745, 0.9031], ["Sm", 0.7551, 0.5011, 0.8108], ["Sm", 0.4804, 0.6277, 0.6801], ["O", 0.9469, 0.2897, 0.8538], ["O", 0.0427, 0.9243, 0.8603], ["Sm", 0.5003, 0.8485, 0.874], ["O", 0.9585, 0.7127, 0.7884], ["Si", 0.6641, 0.7665, 0.8327], ["Sm", 0.726, 0.7013, 0.747], ["O", 0.5119, 0.9879, 0.6445], ["O", 0.7423, 0.4991, 0.7584], ["O", 0.1549, 0.5461, 0.7783], ["O", 0.0046, 0.064, 0.7048], ["Sm", 0.2852, 0.0012, 0.8675], ["O", 0.3594, 0.1948, 0.9634], ["Sm", 0.4705, 0.1255, 0.673], ["Sm", 0.1431, 0.5284, 0.8636], ["O", 0.7535, 0.2833, 0.8049], ["O", 0.505, 0.0084, 0.9626], ["O", 0.6457, 0.5697, 0.7029], ["Sm", 0.7918, 0.9673, 0.9292], ["O", 0.0165, 0.5225, 0.9644], ["O", 0.2224, 0.4151, 0.8314], ["Sm", 0.3945, 0.5709, 0.7971], ["O", 0.8354, 0.1586, 0.9634], ["O", 0.986, 0.5857, 0.838], ["Sm", 0.4944, 0.451, 0.8659], ["O", 0.4981, 0.6645, 0.8448], ["O", 0.2644, 0.7762, 0.8559], ["Sm", 0.0004, 0.3163, 0.8031], ["O", 0.7198, 0.9307, 0.8427], ["Si", 0.0015, 0.828, 0.9523], ["O", 0.6771, 0.7486, 0.797], ["Sm", 0.8497, 0.8466, 0.6768], ["O", 0.3078, 0.2233, 0.8593], ["Sm", 0.0032, 0.338, 0.9355], ["O", 0.998, 0.5166, 0.9021], ["Sm", 0.9485, 0.8948, 0.8116], ["O", 0.2283, 0.8384, 0.7512], ["O", 0.4184, 0.8083, 0.7944], ["Sm", 0.8391, 0.0501, 0.7368], ["O", 0.5131, 0.2009, 0.9198], ["O", 0.5122, 0.4398, 0.8151], ["Si", 0.5103, 0.0519, 0.9279], ["O", 0.8549, 0.6893, 0.965], ["O", 0.4741, 0.2098, 0.7719], ["Sm", 0.4742, 0.6163, 0.9355], ["O", 0.9995, 0.0093, 0.6442], ["O", 0.175, 0.8421, 0.6465], ["O", 0.7001, 0.4358, 0.8646], ["O", 0.6249, 0.0408, 0.7553], ["Sm", 0.1858, 0.6983, 0.9305], ["Sm", 0.9085, 0.6637, 0.877], ["Sm", 0.4415, 0.8129, 0.7437], ["O", 0.048, 0.1343, 0.8124], ["O", 0.4906, 0.4174, 0.9166], ["O", 0.991, 0.971, 0.963], ["O", 0.966, 0.4828, 0.7072], ["O", 0.5246, 0.0671, 0.852], ["Sm", 0.0136, 0.6311, 0.7452], ["O", 0.2913, 0.6582, 0.7086], ["Si", 0.5037, 0.3241, 0.9448], ["Sm", 0.3081, 0.2283, 0.8044], ["O", 0.1483, 0.3464, 0.6434], ["O", 0.6651, 0.817, 0.6463], ["Sm", 0.5215, 0.0599, 0.8006], ["O", 0.6493, 0.3107, 0.6444], ["Sm", 0.1526, 0.65, 0.67], ["O", 0.9253, 0.9369, 0.7619], ["O", 0.4922, 0.4888, 0.6448], ["Sm", 0.1323, 0.9796, 0.736], ["Sm", 0.7334, 0.2477, 0.8696], ["O", 0.3048, 0.6052, 0.9024], ["O", 0.3359, 0.6602, 0.6448], ["Sm", 0.0679, 0.16, 0.863], ["Sm", 0.7803, 0.4806, 0.6785], ["O", 0.65, 0.8123, 0.965], ["O", 0.5102, 0.4738, 0.9675], ["O", 0.6493, 0.0601, 0.9097], ["O", 0.9674, 0.4842, 0.6443], ["O", 0.3135, 0.4019, 0.7014], ["O", 0.6191, 0.2851, 0.707], ["O", 0.3109, 0.1356, 0.7071], ["O", 0.3324, 0.1654, 0.643], ["Sm", 0.7236, 0.2837, 0.749], ["Sm", 0.4601, 0.3574, 0.7314], ["O", 0.1501, 0.841, 0.9667], ["O", 0.7637, 0.6996, 0.8447], ["O", 0.2639, 0.3288, 0.765], ["O", 0.9755, 0.156, 0.9071], ["Sm", 0.1833, 0.7534, 0.8064], ["Sm", 0.1836, 0.2024, 0.672], ["O", 0.3703, 0.9203, 0.9109], ["O", 0.651, 0.3439, 0.9636], ["O", 0.0234, 0.8077, 0.9181]]}, "definitions": "The barrier for holes is the channel's valence edge less the insulator's, and that for electrons is the insulator's conduction edge less the channel's. By our own rule, the glass's valence edge passes over one filled level for every 20 anions, which in oxides usually puts it 0.2 to 0.7 eV under the highest, and with nitrogen can put it further. Its conduction edge passes over up to as many empty levels that are spread over fewer than ten atoms.", "notes_on_the_results": {"known_limit": "Against 12 measured cases on GaN and SiC, ten of this method's conduction edges were within about 0.8 eV, as often high as low. MgO's was about 3 eV too low, and that of an oxide of Al and Ti 1.5 eV too high. So a change in the barrier for electrons between insulators was no better than predicting none. Where our DFT code holds a lanthanide's 4f shell in the core, it uses pslibrary's PAW files with an added f projector. That projector was set by agreement with VASP, so a repeat in VASP isn't wholly independent. "}, "run_times": ["r²SCAN and HSE06 on the channel's crystal in our DFT code (8 atoms): 8 s on 16 vCPUs (Intel Xeon).", "melt, quench and vibrations of the glass with PET-MAD, 6 runs (97 atoms): 747 to 2,359 s each on 4 vCPUs (AMD EPYC, Intel Xeon).", "r²SCAN relaxation of the glass in our DFT code, 6 runs (97 atoms): 131 to 551 s each on 16 vCPUs (AMD EPYC, Intel Xeon).", "levels of the glass in our DFT code, once with HSE06 and twice with dielectric-dependent PBE0, 6 runs (97 atoms): 190 to 382 s each on 16 vCPUs (AMD EPYC).", "melt and quench of the insulator on the channel with PET-MAD, 10 runs (272 atoms): 1,001 to 2,821 s each on 16 vCPUs (AMD EPYC).", "r²SCAN relaxation of the stack in our DFT code, 10 runs (368 atoms): 219 to 696 s each on 16 vCPUs (AMD EPYC, Intel Xeon)."]}